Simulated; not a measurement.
{"formula": "Ba21Al40", "space_group": "P31m", "property": "plasma frequency and Fermi velocity", "method": {"name": "r²SCAN", "program": "The DFT code and BoltzTraP2 26.3.1", "known_error": "In our tests on 28 metals, its plasma frequencies missed the measured ones by 13% in the median and were mostly too high, most of all in the magnets Fe and FeSn, at 1.7 and 2.6 times the measured."}, "notes": ["BoltzTraP2 interpolated the bands from 884 irreducible k-points. The sums over the Fermi surface are at 300 K, without spin–orbit coupling. The plasma frequency is Drude's, unscreened. All electrons are taken to have one mean free path λ, which isn't calculated. Correlations that make electrons heavier are left out."], "values": {"plasma_frequency_eV": 1.24, "rms_fermi_velocity_1e5_m_per_s": 2.06, "resistivity_times_mean_free_path_1e-16_ohm_m2": 72.6, "lowest_plasma_frequency_eV": 0.78, "highest_plasma_frequency_eV": 1.42, "resistivity_times_mean_free_path_along_best_axis_1e-16_ohm_m2": 57.4, "resistivity_times_mean_free_path_along_worst_axis_1e-16_ohm_m2": 154}, "structure": {"cell": {"a": 10.588, "c": 17.35}, "sites": [["Ba", "1a", 0, 0, 0], ["Ba", "1a", 0, 0, 0.2161], ["Ba", "2b", "1/3", "2/3", 0.0012], ["Ba", "2b", "1/3", "2/3", 0.2173], ["Ba", "3c", 0.3218, 0, 0.7153], ["Ba", "3c", 0.328, 0, 0.3214], ["Ba", "3c", 0.3326, 0, 0.93], ["Ba", "3c", 0.6647, 0, 0.4299], ["Ba", "3c", 0.6717, 0, 0.642], ["Al", "1a", 0, 0, 0.4263], ["Al", "1a", 0, 0, 0.6278], ["Al", "1a", 0, 0, 0.7907], ["Al", "2b", "1/3", "2/3", 0.4207], ["Al", "2b", "1/3", "2/3", 0.6701], ["Al", "3c", 0.1979, 0, 0.5289], ["Al", "3c", 0.4905, 0, 0.1102], ["Al", "3c", 0.6654, 0, 0.2238], ["Al", "3c", 0.6718, 0, 0.9956], ["Al", "3c", 0.754, 0, 0.8455], ["Al", "6d", 0.1548, 0.3333, 0.112], ["Al", "6d", 0.1652, 0.5017, 0.5382], ["Al", "6d", 0.1865, 0.6652, 0.8111]], "relaxed_in": "r²SCAN", "starting_structure": "a measured one from the Crystallography Open Database"}, "ground_state": {"method": "r²SCAN", "program": "dft", "energy_above_hull_meV_per_atom": 0, "magnetic_order": "none"}, "notes_on_the_results": {"notes": ["The plasma frequency is 1.42 eV in the ab plane and 0.78 along c, with a root mean square of 1.24. On their own k-mesh, these sums have 0.39 states per eV and atom at the Fermi level.", "The resistivity times λ is 57.4 × 10⁻¹⁶ Ω m² in the ab plane and 154 along c, with a harmonic mean of 72.6."]}, "run_times": {"this_property": ["r²SCAN single point with band energies, 10 runs (61 atoms, 48 k-points): from 44 s (bands at 9 k-points) to 10 min (bands at 442 k-points) on 16 vCPUs (AMD EPYC), summing to 64 min.", "BoltzTraP2, band interpolation and Boltzmann transport, 5 runs (61 atoms, 13 bands): from 2 s (9 irreducible k-points) to 7 s (884 irreducible k-points) on 4 vCPUs, summing to 16 s.", "Together these used 17 vCPU-hours."]}}